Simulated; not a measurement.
{"formula": "TlMnInI4", "space_group": "P2_1/m", "property": "electric field gradients and quadrupole couplings", "method": {"name": "r²SCAN+U+rVV10 (U = 1.7 eV on Mn)", "program": "dft", "known_error": "In our tests on 74 crystals, none a known magnet or with a U, 83 quadrupole couplings lay typically 10% from the measured ones, but small ones can be far off, and in four salts with nearly degenerate d orbitals Fe's Mössbauer splittings were mostly 1.6 to 3 times too large."}, "notes": ["The gradients are for atoms at rest. Vzz is the tensor's principal value of largest size. A coupling is the size of eQVzz/h, for the isotope's tabulated quadrupole moment Q (Stone, IAEA, INDC(NDS)-0833, 2021). A site's number counts its element's sites in the structure's order.", "Spin–orbit coupling is left out, which can move the gradients at and beside Tl, In and I. In our tests it moved some heavy elements' by next to nothing, and Bi's in Bi₂Se₃ by over half.", "We haven't compared a gradient at Tl with measurement, so the known error doesn't cover it.", "The gradients are those of the magnetic state, whose order, uneven filling of the orbitals or slight distortion can give a site a gradient or an asymmetry that the structure's symmetry forbids. Where it makes a site's atoms differ, the largest is given. An NQR line leaves out the hyperfine field of that order, which would split it.", "The remaining notes are on the crystal's structure and ground state.", "In our tests on five chlorides and bromides, the gap in r²SCAN with a U was up to 1.5 eV too narrow.", "With spin–orbit coupling a gap in r²SCAN+U+rVV10 is usually too narrow, so it needn't be nearer the real one than the gap without.", "r²SCAN+U+rVV10 can choose the wrong magnetic order, or give one to a crystal that really has none."], "values": {"sites": {"Tl": {"Vzz_1e21_V_per_m2": 8.18, "asymmetry": 0.47}, "Mn": {"Vzz_1e21_V_per_m2": 1.42, "asymmetry": 0.24, "isotope": "55Mn", "quadrupole_coupling_size_MHz": 11.4, "highest_NQR_line_MHz": 3.37}, "In": {"Vzz_1e21_V_per_m2": -1.95, "asymmetry": 0.53, "isotope": "115In", "quadrupole_coupling_size_MHz": 36.4, "highest_NQR_line_MHz": 5.93}, "I1": {"Vzz_1e21_V_per_m2": 23.8, "asymmetry": 0.28, "Vzz_axis": "towards a neighbouring Mn", "isotope": "127I", "quadrupole_coupling_size_MHz": 395, "highest_NQR_line_MHz": 117}, "I2": {"Vzz_1e21_V_per_m2": 22.9, "asymmetry": 0.26, "Vzz_axis": "towards a neighbouring Mn", "isotope": "127I", "quadrupole_coupling_size_MHz": 380, "highest_NQR_line_MHz": 113}, "I3": {"Vzz_1e21_V_per_m2": 7.63, "asymmetry": 0.23, "Vzz_axis": "towards a neighbouring Mn", "isotope": "127I", "quadrupole_coupling_size_MHz": 127, "highest_NQR_line_MHz": 37.7}}}, "structure": {"cell": {"a": 7.826, "b": 7.954, "c": 9.307, "beta": 107.4}, "sites": [["Tl", "2e", 0.2322, 0.25, 0.0575], ["Mn", "2e", 0.771, 0.25, 0.1959], ["In", "2e", 0.2359, 0.25, 0.5588], ["I", "2e", 0.5772, 0.25, 0.3913], ["I", "2e", 0.5848, 0.25, 0.9008], ["I", "4f", -0.0111, 0.0073, 0.7392]], "relaxed_in": "r²SCAN+U+rVV10 (U = 1.7 eV on Mn)", "starting_structure": "a calculated one from the Alexandria database"}, "ground_state": {"method": "r²SCAN+U+rVV10", "program": "dft", "energy_above_hull_meV_per_atom": 45, "magnetic_order": "antiferromagnetic"}, "notes_on_the_results": {"notes": ["By Löwdin's projections, I1's p orbital along the axis of Vzz holds 1.71 electrons, and the two across it 1.85 each on average; I2's p orbital along the axis of Vzz holds 1.72 electrons, and the two across it 1.85 each on average; I3's p orbital along the axis of Vzz holds 1.79 electrons, and the two across it 1.77 each on average. These counts move charge from anions to cations, so they compare only between sites with like neighbours, and to about 0.03 electron. In our tests an imbalance of under 0.2 electron followed the gradient poorly."]}, "run_times": {"this_property": ["r²SCAN+U+rVV10 single point with electric field gradients (14 atoms, 72 k-points, spin-polarised): 2.1 min on 16 vCPUs (Intel Xeon).", "r²SCAN+U+rVV10 single point (14 atoms, 72 k-points, spin-polarised): 1.9 min on 16 vCPUs (Intel Xeon).", "Together these used 65 vCPU-minutes."]}}